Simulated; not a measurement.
{"formula": "HgTe", "space_group": "F-43m", "property": "the optical frequencies, with the atoms that move in each", "method": {"name": "lattice dynamics at Γ, starting from the crystal as relaxed in r²SCAN+rVV10", "program": "our DFT code", "run_in": "r²SCAN+rVV10", "as_run": ["Our DFT code calculated the vibrations at Γ from displacements in r²SCAN+rVV10, for the relaxed crystal."], "in_general": "The harmonic frequencies at the zone centre of the primitive cell are calculated in the ground state's own method and magnetic order, for a metal or an insulator. They leave out the longitudinal shift, anharmonicity and the rest of the zone, so they can't show that a crystal is stable. Against 15 or more crystals' measurements, r²SCAN's and HSE06's highest frequency was typically 2 or 3% off, more if soft. Our DFT code gives the force constants, or VASP the forces on displaced atoms, from which our own scripts take them. The scripts impose the crystal's symmetry and the acoustic sum rule, and find the modes."}, "notes": ["Our DFT code calculated the vibrations at Γ from displacements in r²SCAN+rVV10, for the relaxed crystal."], "structure": {"cell": {"a": 6.526}, "sites": [["Hg", "4a", 0, 0, 0], ["Te", "4c", 0.25, 0.25, 0.25]], "relaxed_in": "r²SCAN+rVV10", "starting_structure": "a measured one from the Crystallography Open Database"}, "values": {"lowest_optical_vibration_at_Γ_in_cm⁻¹": 106, "highest_vibration_at_Γ_without_the_longitudinal_shift_in_cm⁻¹": 106}, "notes_on_the_results": {"notes": ["Optical vibrations at Γ in cm⁻¹: 106 (×3). Its kinetic energy is 61% Te and 39% Hg.", "Each element's frequency in cm⁻¹, if one of its atoms moved in every primitive cell, all in step, with the other atoms held, as a root mean square over sites and directions: Hg 66 and Te 83. The root mean square of all the frequencies at Γ, with the three acoustic ones as zero, is 75 cm⁻¹."]}, "run_times": {"this_calculation": ["Our DFT code, r²SCAN+rVV10 finite-difference Γ-point phonons with their ground state (2 atoms, 14×14×14 k-mesh): 40 s on 16 vCPUs (Intel Xeon)."]}}